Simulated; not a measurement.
{"material": "Zr₂Rh on 6H-SiC(000-1)", "family": "contacts to silicon carbide", "design": {"semiconductor": "6H-SiC", "face": "(000-1)", "contact": "Zr2Rh"}, "name": "Zr₂Rh on 6H-SiC(000-1)", "semiconductor": "6H-SiC", "semiconductor_face": "(000-1)", "contact": "Zr2Rh", "contact_structure": "relaxed from COD 1524522", "contact_space_group": "I4/mcm", "spin": "none, so any magnetic order is left out", "terminating_element": null, "segregated_element": null, "method": "Periodic cells of alternating semiconductor and contact, each with two interfaces and its own orientation of the contact, which takes the strain. The learned potential PET-MAD chose each cell's endings and arrangement. Our DFT code then relaxed all but the semiconductor's middle in r²SCAN (PAW, 480 eV). A barrier joins r²SCAN's Fermi level to the bulk's HSE06 band edges through the electrostatic potential in that middle, with spin–orbit coupling in the valence edge. It is the named face's, and the interface energy is the mean of that face's and the opposite one's. The interface energy is against the bulk semiconductor and the strained contact, whose strain energy is the learned potential's, at the chemical potentials given, which are in the middle of any range that is left free, and against the pure element for any added atoms. That with no reservoir has each cell at the potentials that favour it least, of those that the two crystals allow. A relaxation has settled once its forces are under 0.12 eV/Å and the next step promises under 0.03 eV, or once they are under 0.35 eV/Å and two steps have gained under 0.03 eV.", "check_against_measurements": {"summary": "This method failed its comparison with measurements on such contacts. Against 8 published barriers of cleanly laid or reacted contacts on bare 6H-SiC, it was 0.39 eV off (root mean square), and 0.18 eV too high on average. Seven more, on oxygen-covered 3C-SiC, were 0.71 eV too low. Over all 15, the difference between two contacts was 0.51 eV off, which is worse than the 0.41 eV of predicting none, and had the right sign in only 12 of 23 pairs that differ by 0.2 eV or more. Most compounds, and interface energies, are unchecked. The calculated gaps are 0.11 to 0.14 eV under the measured ones in Hara's thesis (Kyoto University). So these values are this method's, and aren't known to be a real contact's.", "properties": {}}, "notes": ["on this polar face the barrier is rough, as the potential's slope in the semiconductor's middle is followed in a straight line to the face", "every interface is clean and at 0 K; the search lets the outer 3 to 4 Å of each crystal mix, which for a reactive metal can take up most or all of the contact, as that may be only 11 Å thick", "the search is short and can miss the lowest arrangement, and the barriers have no image lowering or band bending", "the k-mesh is shifted to leave out the zone's centre, so states at a band's very edge aren't sampled; a negative barrier means that the Fermi level lies in the band, and its size is rough", "VASP supplied the band edges' small steps from the k-mesh to the true extrema, and the spin–orbit shift", "the search could add or remove outer atoms, so the element that meets the contact needn't be the one that usually ends this face"], "caution": "Some of these results are doubtful; see the notes after them.", "electron_barrier_eV": 1.5, "hole_barrier_eV": 1.41, "hse06_band_gap_eV": 2.91, "interface_energy_J_per_m2": 0.9, "interface_energy_with_no_reservoir_J_per_m2": 1.39, "values_are": "means over the cells", "cells_without_a_result": 0, "barrier_standard_error_eV": 0.31, "barrier_standard_error_is": "from these cells' scatter", "chemical_potentials_against_the_elements_eV": {"Si": -0.36, "C": -0.36, "Zr": -0.44, "Rh": -0.89}, "cells": [{"contact_face": "(112)", "contact_strains_percent": [0.6, -1.2], "area_angstrom2": 49.2, "formula": "C48Rh12Si54Zr22", "electron_barrier_eV": 1.93, "hole_barrier_eV": 0.98, "interface_energy_J_per_m2": 0.88, "rough_electron_barrier_at_the_opposite_face_eV": 0.87, "k_mesh": [6, 4, 1], "largest_force_eV_per_angstrom": 0.061, "relaxation_settled": true, "thickest_mixed_layer_angstrom": 2.0, "contact_atoms": 34, "contact_atoms_over_3.6_angstrom_from_the_semiconductors": 17, "structure_from_the_learned_potential": {"lattice_angstrom": [[4.615, 2.664, 0.0], [-4.615, 7.993, 0.0], [-1.713, -0.846, 35.517]], "species": ["Zr", "Zr", "Rh", "Rh", "Zr", "Zr", "Zr", "Zr", "Rh", "Rh", "Si", "Si", "Si", "Si", "Si", "Si", "C", "C", "C", "C", "C", "C", "Si", "Si", "Si", "Si", "Si", "Si", "C", "C", "C", "C", "C", "C", "Si", "Si", "Si", "Si", "Si", "Si", "C", "C", "C", "C", "C", "C", "Si", "Si", "Si", "Si", "Si", "Si", "C", "C", "C", "C", "C", "C", "Si", "Si", "Si", "Si", "Si", "Si", "C", "C", "C", "C", "C", "C", "Si", "Si", "Si", "Si", "Si", "Si", "C", "C", "C", "C", "C", "C", "Si", "Si", "Si", "Si", "Si", "Si", "C", "C", "C", "C", "C", "C", "Si", "Si", "Si", "Si", "Si", "Si", "C", "C", "C", "C", "C", "C", "Si", "Si", "Si", "Si", "Zr", "Zr", "Rh", "Si", "Zr", "Rh", "Si", "Zr", "Rh", "Rh", "Zr", "Zr", "Zr", "Zr", "Rh", "Zr", "Rh", "Zr", "Zr", "Zr", "Rh", "Zr", "Rh", "Zr", "Zr", "Zr"], "cartesian_positions_angstrom": [[-0.923, 8.452, -14.697], [0.695, 5.67, -14.684], [-3.585, 7.568, -14.643], [-1.403, 3.804, -14.621], [3.105, 3.58, -13.217], [-1.776, 6.09, -12.688], [0.004, 3.547, -12.443], [1.529, 0.902, -12.448], [-0.117, 8.88, -12.287], [1.477, 6.133, -12.272], [0.024, 7.126, -10.434], [3.146, 1.796, -10.404], [1.589, 4.492, -10.399], [-0.032, 1.759, -10.381], [-3.118, 7.06, -10.364], [-1.596, 4.432, -10.362], [-1.532, 6.224, -9.823], [0.003, 3.572, -9.829], [-3.06, 8.877, -9.831], [3.074, 3.553, -9.748], [1.524, 6.23, -9.68], [0.001, 8.868, -9.676], [-0.0, 3.56, -7.898], [-3.072, 8.881, -7.899], [-1.538, 6.22, -7.883], [3.078, 3.554, -7.86], [1.534, 6.224, -7.829], [0.002, 8.877, -7.826], [1.534, 2.664, -7.275], [-0.008, 5.327, -7.256], [-1.546, 7.99, -7.255], [-1.53, 2.667, -7.259], [-4.609, 8.002, -7.258], [-3.066, 5.336, -7.236], [-3.071, 5.332, -5.341], [-1.542, 7.992, -5.35], [-1.532, 2.666, -5.352], [-0.004, 5.327, -5.349], [0.003, 0.005, -5.352], [1.537, 2.663, -5.359], [-0.001, 8.883, -4.727], [1.538, 0.89, -4.724], [1.539, 6.215, -4.727], [-1.536, 6.219, -4.718], [3.076, 3.552, -4.73], [0.003, 3.552, -4.725], [0.0, 8.882, -2.831], [1.538, 0.888, -2.831], [1.538, 6.217, -2.831], [-1.538, 6.217, -2.831], [3.077, 3.553, -2.831], [0.0, 3.553, -2.831], [-1.538, 9.77, -2.204], [0.0, 1.776, -2.204], [0.0, 7.105, -2.204], [-3.077, 7.105, -2.204], [1.538, 4.441, -2.204], [-1.538, 4.441, -2.204], [-1.538, 9.77, -0.317], [0.0, 1.776, -0.317], [0.0, 7.105, -0.317], [-3.077, 7.105, -0.317], [1.538, 4.441, -0.317], [-1.538, 4.441, -0.317], [-3.077, 5.329, 0.307], [-1.538, 7.993, 0.307], [-1.538, 2.664, 0.307], [0.0, 5.329, 0.307], [0.0, 0.0, 0.307], [1.538, 2.664, 0.307], [-3.077, 5.329, 2.2], [-1.538, 7.993, 2.2], [-1.538, 2.664, 2.2], [0.0, 5.329, 2.2], [0.0, 0.0, 2.2], [1.538, 2.664, 2.2], [-1.538, 9.77, 2.831], [0.0, 1.776, 2.831], [0.0, 7.105, 2.831], [-3.077, 7.105, 2.831], [1.538, 4.441, 2.831], [-1.538, 4.441, 2.831], [-1.526, 9.76, 4.708], [0.009, 1.782, 4.702], [-0.012, 7.095, 4.749], [-3.072, 7.088, 4.732], [1.535, 4.454, 4.712], [-1.551, 4.447, 4.736], [0.003, 8.87, 5.38], [1.549, 0.879, 5.307], [1.53, 6.22, 5.389], [-1.548, 6.207, 5.414], [3.081, 3.554, 5.288], [-0.003, 3.564, 5.316], [3.076, 3.551, 7.144], [-3.042, 8.864, 7.18], [0.002, 3.588, 7.196], [-0.02, 8.86, 7.298], [1.509, 6.201, 7.315], [-1.528, 6.219, 7.368], [1.545, 2.665, 7.716], [-0.004, 0.018, 7.767], [-1.521, 2.643, 7.781], [-1.556, 8.009, 7.927], [0.002, 5.3, 7.961], [1.523, 7.988, 7.997], [1.322, 2.568, 9.571], [0.068, 0.447, 9.569], [-1.155, 2.503, 9.601], [1.349, 7.83, 9.945], [-1.721, 8.25, 10.22], [0.081, 5.086, 10.309], [2.474, 6.213, 11.359], [0.386, 9.65, 11.292], [2.756, 3.381, 11.63], [-1.971, 6.289, 11.932], [0.212, 2.658, 12.161], [0.503, 7.412, 12.893], [0.542, 4.837, 13.32], [-1.553, 8.983, 13.246], [0.406, 0.31, 13.698], [-1.546, 2.934, 14.059], [-1.754, 6.217, 14.665], [1.748, 2.901, 14.902], [-0.425, 4.2, 16.108], [-0.219, 8.923, 16.006], [-2.87, 8.363, 16.017], [1.228, 6.364, 16.169], [-0.666, 1.534, 16.871], [-1.732, 6.283, 17.69], [-4.134, 7.599, 18.433], [0.917, 4.228, 18.492], [-1.737, 3.503, 18.485], [2.423, 1.58, 18.465], [0.556, 7.587, 19.318], [-0.765, 1.488, 20.2]]}, "structure_relaxed_in_r2scan": {"lattice_angstrom": [[4.615, 2.664, 0.0], [-4.615, 7.993, 0.0], [-1.744, -0.839, 35.561]], "species": ["Zr", "Zr", "Rh", "Rh", "Zr", "Zr", "Zr", "Zr", "Rh", "Rh", "Si", "Si", "Si", "Si", "Si", "Si", "C", "C", "C", "C", "C", "C", "Si", "Si", "Si", "Si", "Si", "Si", "C", "C", "C", "C", "C", "C", "Si", "Si", "Si", "Si", "Si", "Si", "C", "C", "C", "C", "C", "C", "Si", "Si", "Si", "Si", "Si", "Si", "C", "C", "C", "C", "C", "C", "Si", "Si", "Si", "Si", "Si", "Si", "C", "C", "C", "C", "C", "C", "Si", "Si", "Si", "Si", "Si", "Si", "C", "C", "C", "C", "C", "C", "Si", "Si", "Si", "Si", "Si", "Si", "C", "C", "C", "C", "C", "C", "Si", "Si", "Si", "Si", "Si", "Si", "C", "C", "C", "C", "C", "C", "Si", "Si", "Si", "Si", "Zr", "Zr", "Rh", "Si", "Zr", "Rh", "Si", "Zr", "Rh", "Rh", "Zr", "Zr", "Zr", "Zr", "Rh", "Zr", "Rh", "Zr", "Zr", "Zr", "Rh", "Zr", "Rh", "Zr", "Zr", "Zr"], "cartesian_positions_angstrom": [[-0.94, 8.475, -14.746], [0.688, 5.652, -14.721], [-3.558, 7.565, -14.684], [-1.395, 3.778, -14.654], [3.066, 3.56, -13.352], [-1.722, 6.119, -12.68], [-0.009, 3.55, -12.456], [1.524, 0.876, -12.461], [-0.142, 8.82, -12.354], [1.419, 6.14, -12.33], [0.019, 7.122, -10.437], [3.148, 1.803, -10.442], [1.599, 4.486, -10.439], [-0.026, 1.761, -10.382], [-3.127, 7.054, -10.373], [-1.607, 4.427, -10.373], [-1.542, 6.217, -9.808], [0.002, 3.571, -9.832], [-3.061, 8.875, -9.833], [3.08, 3.553, -9.736], [1.519, 6.219, -9.674], [-0.009, 8.866, -9.669], [0.0, 3.559, -7.902], [-3.071, 8.88, -7.902], [-1.539, 6.218, -7.881], [3.079, 3.554, -7.863], [1.534, 6.221, -7.827], [0.0, 8.878, -7.825], [1.534, 2.663, -7.272], [-0.008, 5.325, -7.251], [-1.546, 7.99, -7.25], [-1.529, 2.668, -7.251], [-4.608, 8.001, -7.249], [-3.068, 5.334, -7.229], [-3.072, 5.332, -5.34], [-1.544, 7.992, -5.349], [-1.532, 2.666, -5.352], [-0.005, 5.325, -5.349], [0.004, 0.006, -5.351], [1.536, 2.663, -5.36], [-0.002, 8.883, -4.726], [1.539, 0.891, -4.723], [1.538, 6.215, -4.726], [-1.536, 6.218, -4.718], [3.075, 3.552, -4.729], [0.002, 3.552, -4.723], [0.0, 8.882, -2.831], [1.538, 0.888, -2.831], [1.538, 6.217, -2.831], [-1.538, 6.217, -2.831], [3.077, 3.553, -2.831], [0.0, 3.553, -2.831], [-1.538, 9.77, -2.204], [0.0, 1.776, -2.204], [0.0, 7.105, -2.204], [-3.077, 7.105, -2.204], [1.538, 4.441, -2.204], [-1.538, 4.441, -2.204], [-1.538, 9.77, -0.317], [0.0, 1.776, -0.317], [0.0, 7.105, -0.317], [-3.077, 7.105, -0.317], [1.538, 4.441, -0.317], [-1.538, 4.441, -0.317], [-3.077, 5.329, 0.307], [-1.538, 7.993, 0.307], [-1.538, 2.664, 0.307], [0.0, 5.329, 0.307], [0.0, 0.0, 0.307], [1.538, 2.664, 0.307], [-3.077, 5.329, 2.2], [-1.538, 7.993, 2.2], [-1.538, 2.664, 2.2], [0.0, 5.329, 2.2], [0.0, 0.0, 2.2], [1.538, 2.664, 2.2], [-1.538, 9.77, 2.831], [0.0, 1.776, 2.831], [0.0, 7.105, 2.831], [-3.077, 7.105, 2.831], [1.538, 4.441, 2.831], [-1.538, 4.441, 2.831], [-1.526, 9.759, 4.708], [0.008, 1.782, 4.701], [-0.012, 7.097, 4.751], [-3.071, 7.087, 4.735], [1.533, 4.455, 4.71], [-1.55, 4.45, 4.737], [0.004, 8.872, 5.382], [1.548, 0.879, 5.303], [1.531, 6.223, 5.384], [-1.546, 6.208, 5.414], [3.079, 3.554, 5.28], [-0.003, 3.564, 5.311], [3.07, 3.552, 7.129], [-3.041, 8.866, 7.17], [0.002, 3.589, 7.187], [-0.02, 8.86, 7.304], [1.504, 6.2, 7.309], [-1.524, 6.216, 7.379], [1.548, 2.665, 7.704], [-0.008, 0.025, 7.759], [-1.523, 2.641, 7.77], [-1.561, 8.009, 7.941], [0.008, 5.295, 7.969], [1.523, 7.987, 8.002], [1.327, 2.607, 9.554], [0.08, 0.48, 9.542], [-1.174, 2.524, 9.584], [1.381, 7.797, 9.948], [-1.737, 8.302, 10.224], [0.138, 5.03, 10.333], [2.517, 6.205, 11.393], [0.446, 9.732, 11.278], [2.794, 3.376, 11.611], [-1.956, 6.328, 11.942], [0.275, 2.69, 12.22], [0.512, 7.449, 12.833], [0.521, 4.89, 13.4], [-1.554, 8.923, 13.409], [0.362, 0.332, 13.723], [-1.551, 2.883, 14.07], [-1.733, 6.216, 14.672], [1.731, 2.912, 14.987], [-0.499, 4.222, 16.108], [-0.211, 8.884, 16.078], [-2.894, 8.295, 16.005], [1.217, 6.358, 16.162], [-0.68, 1.525, 16.904], [-1.677, 6.323, 17.751], [-4.096, 7.615, 18.443], [0.9, 4.246, 18.508], [-1.739, 3.534, 18.496], [2.412, 1.626, 18.458], [0.596, 7.62, 19.353], [-0.849, 1.463, 20.207]]}}, {"contact_face": "(110)", "contact_strains_percent": [0.6, -5.8], "area_angstrom2": 24.6, "formula": "C24Rh7Si27Zr11", "electron_barrier_eV": 1.08, "hole_barrier_eV": 1.83, "interface_energy_J_per_m2": 0.78, "rough_electron_barrier_at_the_opposite_face_eV": 0.73, "k_mesh": [6, 6, 1], "largest_force_eV_per_angstrom": 0.068, "relaxation_settled": true, "thickest_mixed_layer_angstrom": 0.0, "contact_atoms": 18, "contact_atoms_over_3.6_angstrom_from_the_semiconductors": 12, "structure_from_the_learned_potential": {"lattice_angstrom": [[4.615, 2.664, 0.0], [-4.615, 2.664, 0.0], [0.537, -1.489, 36.079]], "species": ["Zr", "Zr", "Zr", "Rh", "Si", "Si", "Si", "C", "C", "C", "Si", "Si", "Si", "C", "C", "C", "Si", "Si", "Si", "C", "C", "C", "Si", "Si", "Si", "C", "C", "C", "Si", "Si", "Si", "C", "C", "C", "Si", "Si", "Si", "C", "C", "C", "Si", "Si", "Si", "C", "C", "C", "Si", "Si", "Si", "C", "C", "C", "Si", "Si", "Si", "Rh", "Rh", "Zr", "Zr", "Zr", "Zr", "Rh", "Rh", "Zr", "Zr", "Zr", "Zr", "Rh", "Rh"], "cartesian_positions_angstrom": [[3.068, 3.551, -14.512], [-3.063, 3.55, -12.708], [0.0, 3.574, -12.71], [-1.535, 0.894, -12.045], [1.562, 4.426, -10.384], [3.074, 1.806, -10.384], [-0.025, 1.764, -10.386], [-3.078, 3.553, -9.821], [-0.002, 3.554, -9.821], [3.077, 3.554, -9.66], [-0.0, 3.556, -7.885], [-3.076, 3.557, -7.885], [3.077, 3.556, -7.822], [0.012, 5.326, -7.257], [1.527, 2.662, -7.257], [-1.538, 2.68, -7.257], [-1.536, 2.673, -5.349], [0.008, -0.003, -5.349], [1.534, 2.661, -5.349], [1.539, 0.888, -4.722], [-1.537, 0.889, -4.733], [0.002, 3.553, -4.722], [1.538, 0.888, -2.831], [-1.538, 0.888, -2.831], [0.0, 3.553, -2.831], [0.0, 1.776, -2.204], [1.538, 4.441, -2.204], [-1.538, 4.441, -2.204], [0.0, 1.776, -0.317], [1.538, 4.441, -0.317], [-1.538, 4.441, -0.317], [-1.538, 2.664, 0.307], [0.0, 0.0, 0.307], [1.538, 2.664, 0.307], [-1.538, 2.664, 2.2], [0.0, 0.0, 2.2], [1.538, 2.664, 2.2], [0.0, 1.776, 2.831], [1.538, 4.441, 2.831], [-1.538, 4.441, 2.831], [-0.004, 1.775, 4.715], [1.537, 4.435, 4.715], [-1.536, 4.44, 4.716], [1.537, 0.885, 5.331], [-1.539, 0.887, 5.359], [0.0, 3.549, 5.359], [1.538, 0.885, 7.201], [0.002, 3.547, 7.25], [-1.54, 0.888, 7.25], [1.541, 2.649, 7.857], [-1.547, 2.67, 7.857], [0.005, -0.0, 7.858], [-1.733, 2.856, 9.725], [1.608, 2.397, 9.727], [0.137, 0.078, 9.73], [-0.202, 1.877, 11.19], [1.527, 4.214, 11.19], [3.314, 1.909, 11.925], [-2.454, 2.09, 13.762], [0.59, 2.148, 13.76], [3.614, 2.078, 15.132], [1.312, 3.404, 16.125], [-1.003, 2.085, 16.125], [1.301, 0.742, 16.905], [2.841, 3.383, 18.483], [-0.25, 3.411, 18.484], [1.297, 0.732, 19.957], [-1.007, 2.06, 20.943], [1.297, 3.401, 20.944]]}, "structure_relaxed_in_r2scan": {"lattice_angstrom": [[4.615, 2.664, 0.0], [-4.615, 2.664, 0.0], [0.464, -1.539, 36.064]], "species": ["Zr", "Zr", "Zr", "Rh", "Si", "Si", "Si", "C", "C", "C", "Si", "Si", "Si", "C", "C", "C", "Si", "Si", "Si", "C", "C", "C", "Si", "Si", "Si", "C", "C", "C", "Si", "Si", "Si", "C", "C", "C", "Si", "Si", "Si", "C", "C", "C", "Si", "Si", "Si", "C", "C", "C", "Si", "Si", "Si", "C", "C", "C", "Si", "Si", "Si", "Rh", "Rh", "Zr", "Zr", "Zr", "Zr", "Rh", "Rh", "Zr", "Zr", "Zr", "Zr", "Rh", "Rh"], "cartesian_positions_angstrom": [[3.101, 3.57, -14.508], [-3.065, 3.542, -12.716], [-0.01, 3.568, -12.715], [-1.533, 0.889, -12.067], [1.562, 4.426, -10.394], [3.075, 1.803, -10.391], [-0.024, 1.763, -10.393], [-3.078, 3.552, -9.799], [0.0, 3.553, -9.799], [3.076, 3.552, -9.651], [-0.0, 3.552, -7.886], [-3.076, 3.553, -7.886], [3.078, 3.551, -7.82], [0.012, 5.322, -7.247], [1.529, 2.659, -7.247], [-1.539, 2.674, -7.246], [-1.537, 2.671, -5.35], [0.006, -0.003, -5.35], [1.532, 2.66, -5.35], [1.539, 0.887, -4.718], [-1.539, 0.888, -4.728], [0.001, 3.554, -4.718], [1.538, 0.888, -2.831], [-1.538, 0.888, -2.831], [0.0, 3.553, -2.831], [0.0, 1.776, -2.204], [1.538, 4.441, -2.204], [-1.538, 4.441, -2.204], [0.0, 1.776, -0.317], [1.538, 4.441, -0.317], [-1.538, 4.441, -0.317], [-1.538, 2.664, 0.307], [0.0, 0.0, 0.307], [1.538, 2.664, 0.307], [-1.538, 2.664, 2.2], [0.0, 0.0, 2.2], [1.538, 2.664, 2.2], [0.0, 1.776, 2.831], [1.538, 4.441, 2.831], [-1.538, 4.441, 2.831], [-0.003, 1.779, 4.72], [1.538, 4.438, 4.72], [-1.532, 4.445, 4.722], [1.54, 0.89, 5.324], [-1.539, 0.892, 5.359], [0.002, 3.552, 5.36], [1.543, 0.891, 7.195], [0.003, 3.553, 7.262], [-1.539, 0.893, 7.26], [1.542, 2.653, 7.865], [-1.547, 2.674, 7.867], [0.01, 0.008, 7.848], [-1.808, 2.851, 9.739], [1.571, 2.339, 9.737], [0.248, 0.149, 9.705], [-0.282, 1.879, 11.208], [1.477, 4.146, 11.205], [3.385, 1.954, 11.972], [-2.438, 2.094, 13.768], [0.603, 2.161, 13.772], [3.629, 2.087, 15.117], [1.306, 3.37, 16.103], [-1.031, 2.091, 16.089], [1.289, 0.723, 16.947], [2.807, 3.35, 18.489], [-0.294, 3.379, 18.471], [1.249, 0.702, 19.962], [-1.076, 2.039, 20.961], [1.248, 3.336, 20.95]]}}, {"contact_face": "(100)", "contact_strains_percent": [-5.2, -5.8], "area_angstrom2": 32.8, "formula": "C28Rh8Si30Zr18", "electron_barrier_eV": 2.13, "hole_barrier_eV": 0.78, "interface_energy_J_per_m2": 0.73, "rough_electron_barrier_at_the_opposite_face_eV": 0.75, "k_mesh": [6, 4, 1], "largest_force_eV_per_angstrom": 0.111, "relaxation_settled": true, "thickest_mixed_layer_angstrom": 0.0, "contact_atoms": 26, "contact_atoms_over_3.6_angstrom_from_the_semiconductors": 16, "structure_from_the_learned_potential": {"lattice_angstrom": [[4.615, 2.664, 0.0], [-3.077, 5.329, 0.0], [1.524, -2.663, 33.787]], "species": ["Rh", "Rh", "Zr", "Zr", "Zr", "Zr", "Si", "Si", "Si", "Si", "C", "C", "C", "C", "Si", "Si", "Si", "Si", "C", "C", "C", "C", "Si", "Si", "Si", "Si", "C", "C", "C", "C", "Si", "Si", "Si", "Si", "C", "C", "C", "C", "Si", "Si", "Si", "Si", "C", "C", "C", "C", "Si", "Si", "Si", "Si", "C", "C", "C", "C", "Si", "Si", "Si", "Si", "C", "C", "C", "C", "Si", "Si", "Zr", "Zr", "Rh", "Rh", "Zr", "Zr", "Zr", "Zr", "Rh", "Rh", "Zr", "Zr", "Zr", "Zr", "Rh", "Rh", "Zr", "Zr", "Zr", "Zr"], "cartesian_positions_angstrom": [[1.56, 5.374, -12.183], [-0.738, 4.015, -12.184], [1.497, 2.73, -10.258], [-3.045, 5.269, -10.233], [-0.012, 5.366, -9.911], [-1.514, 2.638, -9.911], [3.074, 3.497, -7.889], [1.492, 0.918, -7.891], [0.038, 3.543, -7.848], [1.55, 6.251, -7.847], [-0.012, 5.347, -7.288], [3.086, 5.31, -7.287], [0.0, 0.009, -7.228], [1.546, 2.66, -7.221], [-1.535, 2.659, -5.366], [-0.004, 5.335, -5.367], [0.002, 0.004, -5.336], [1.542, 2.666, -5.332], [1.54, 6.213, -4.738], [1.541, 0.889, -4.723], [3.079, 3.555, -4.723], [-0.003, 3.557, -4.737], [1.538, 6.217, -2.831], [1.538, 0.888, -2.831], [3.077, 3.553, -2.831], [0.0, 3.553, -2.831], [0.0, 7.105, -2.204], [0.0, 1.776, -2.204], [1.538, 4.441, -2.204], [-1.538, 4.441, -2.204], [0.0, 7.105, -0.317], [0.0, 1.776, -0.317], [1.538, 4.441, -0.317], [-1.538, 4.441, -0.317], [-1.538, 2.664, 0.307], [0.0, 5.329, 0.307], [0.0, 0.0, 0.307], [1.538, 2.664, 0.307], [-1.538, 2.664, 2.2], [0.0, 5.329, 2.2], [0.0, 0.0, 2.2], [1.538, 2.664, 2.2], [0.0, 7.105, 2.831], [0.0, 1.776, 2.831], [1.538, 4.441, 2.831], [-1.538, 4.441, 2.831], [0.001, 7.102, 4.726], [0.0, 1.776, 4.726], [1.54, 4.434, 4.724], [-1.541, 4.443, 4.724], [1.543, 6.207, 5.349], [1.538, 0.887, 5.345], [3.078, 3.55, 5.344], [-0.005, 3.558, 5.349], [0.006, 3.555, 7.246], [1.546, 6.217, 7.249], [3.085, 3.518, 7.251], [1.514, 0.907, 7.252], [1.53, 2.676, 7.84], [-3.069, 5.311, 7.845], [-1.527, 2.645, 7.862], [-0.008, 5.342, 7.861], [-0.156, 5.686, 9.733], [-1.304, 2.344, 9.735], [1.465, 2.873, 10.077], [-2.926, 5.152, 10.089], [-0.728, 4.013, 11.374], [1.577, 5.344, 11.376], [-0.644, 6.524, 12.442], [-0.826, 1.509, 12.455], [-2.366, 4.183, 13.717], [0.897, 3.857, 13.734], [3.112, 2.68, 14.768], [0.805, 1.349, 14.767], [-1.376, 2.464, 15.991], [-0.095, 5.571, 16.001], [1.431, 2.933, 17.156], [-2.903, 5.108, 17.162], [-0.742, 4.02, 18.482], [1.567, 5.353, 18.484], [-0.631, 6.497, 19.395], [-0.848, 1.54, 19.387], [-2.353, 4.153, 20.851], [0.87, 3.896, 20.84]]}, "structure_relaxed_in_r2scan": {"lattice_angstrom": [[4.615, 2.664, 0.0], [-3.077, 5.329, 0.0], [1.469, -2.672, 33.789]], "species": ["Rh", "Rh", "Zr", "Zr", "Zr", "Zr", "Si", "Si", "Si", "Si", "C", "C", "C", "C", "Si", "Si", "Si", "Si", "C", "C", "C", "C", "Si", "Si", "Si", "Si", "C", "C", "C", "C", "Si", "Si", "Si", "Si", "C", "C", "C", "C", "Si", "Si", "Si", "Si", "C", "C", "C", "C", "Si", "Si", "Si", "Si", "C", "C", "C", "C", "Si", "Si", "Si", "Si", "C", "C", "C", "C", "Si", "Si", "Zr", "Zr", "Rh", "Rh", "Zr", "Zr", "Zr", "Zr", "Rh", "Rh", "Zr", "Zr", "Zr", "Zr", "Rh", "Rh", "Zr", "Zr", "Zr", "Zr"], "cartesian_positions_angstrom": [[1.584, 5.343, -12.128], [-0.788, 4.086, -12.134], [1.513, 2.791, -10.454], [-2.989, 5.247, -10.401], [-0.009, 5.367, -9.914], [-1.511, 2.634, -9.915], [3.056, 3.464, -7.921], [1.456, 0.919, -7.92], [0.061, 3.532, -7.872], [1.553, 6.275, -7.869], [-0.012, 5.35, -7.31], [3.09, 5.306, -7.31], [-0.013, 0.011, -7.196], [1.542, 2.648, -7.19], [-1.534, 2.657, -5.379], [-0.004, 5.334, -5.379], [-0.001, 0.005, -5.326], [1.542, 2.66, -5.324], [1.54, 6.21, -4.74], [1.543, 0.883, -4.717], [3.077, 3.558, -4.716], [-0.006, 3.556, -4.739], [1.538, 6.217, -2.831], [1.538, 0.888, -2.831], [3.077, 3.553, -2.831], [0.0, 3.553, -2.831], [0.0, 7.105, -2.204], [0.0, 1.776, -2.204], [1.538, 4.441, -2.204], [-1.538, 4.441, -2.204], [0.0, 7.105, -0.317], [0.0, 1.776, -0.317], [1.538, 4.441, -0.317], [-1.538, 4.441, -0.317], [-1.538, 2.664, 0.307], [0.0, 5.329, 0.307], [0.0, 0.0, 0.307], [1.538, 2.664, 0.307], [-1.538, 2.664, 2.2], [0.0, 5.329, 2.2], [0.0, 0.0, 2.2], [1.538, 2.664, 2.2], [0.0, 7.105, 2.831], [0.0, 1.776, 2.831], [1.538, 4.441, 2.831], [-1.538, 4.441, 2.831], [0.003, 7.104, 4.727], [0.0, 1.778, 4.727], [1.542, 4.438, 4.727], [-1.537, 4.444, 4.727], [1.546, 6.211, 5.35], [1.541, 0.891, 5.344], [3.08, 3.552, 5.344], [-0.001, 3.559, 5.35], [0.011, 3.556, 7.25], [1.548, 6.222, 7.251], [3.084, 3.524, 7.25], [1.519, 0.905, 7.25], [1.536, 2.676, 7.857], [-3.066, 5.318, 7.86], [-1.525, 2.652, 7.858], [-0.002, 5.344, 7.857], [-0.147, 5.644, 9.737], [-1.334, 2.37, 9.737], [1.459, 2.864, 10.088], [-2.937, 5.149, 10.094], [-0.741, 4.006, 11.41], [1.566, 5.336, 11.411], [-0.665, 6.541, 12.446], [-0.818, 1.478, 12.45], [-2.367, 4.154, 13.694], [0.875, 3.866, 13.701], [3.102, 2.684, 14.757], [0.803, 1.341, 14.757], [-1.389, 2.486, 15.978], [-0.076, 5.538, 15.981], [1.44, 2.906, 17.106], [-2.919, 5.123, 17.093], [-0.753, 4.046, 18.404], [1.568, 5.36, 18.405], [-0.628, 6.517, 19.421], [-0.828, 1.54, 19.348], [-2.327, 4.168, 20.802], [0.883, 3.931, 20.755]]}}, {"contact_face": "(101)", "contact_strains_percent": [4.2, -1.5], "area_angstrom2": 57.4, "formula": "C53Rh15Si57Zr28", "electron_barrier_eV": 0.86, "hole_barrier_eV": 2.05, "interface_energy_J_per_m2": 1.19, "rough_electron_barrier_at_the_opposite_face_eV": 0.83, "k_mesh": [6, 4, 1], "largest_force_eV_per_angstrom": 0.104, "relaxation_settled": true, "thickest_mixed_layer_angstrom": 1.7, "contact_atoms": 43, "contact_atoms_over_3.6_angstrom_from_the_semiconductors": 24, "structure_from_the_learned_potential": {"lattice_angstrom": [[4.615, 2.664, 0.0], [-7.692, 7.993, 0.0], [-2.881, 0.677, 34.854]], "species": ["Zr", "Zr", "Rh", "Rh", "Zr", "Zr", "C", "Zr", "Zr", "Rh", "Rh", "Zr", "C", "Zr", "C", "C", "Si", "Si", "Si", "Si", "Si", "Si", "C", "C", "C", "C", "C", "C", "C", "Si", "Si", "Si", "Si", "Si", "Si", "Si", "Si", "C", "C", "C", "C", "C", "C", "C", "Si", "Si", "Si", "Si", "Si", "Si", "Si", "C", "C", "C", "C", "C", "C", "C", "Si", "Si", "Si", "Si", "Si", "Si", "Si", "C", "C", "C", "C", "C", "C", "C", "Si", "Si", "Si", "Si", "Si", "Si", "Si", "C", "C", "C", "C", "C", "C", "C", "Si", "Si", "Si", "Si", "Si", "Si", "Si", "C", "C", "C", "C", "C", "C", "C", "Si", "Si", "Si", "Si", "Si", "Si", "Si", "C", "C", "C", "C", "C", "C", "C", "Si", "Si", "Si", "Si", "Si", "Si", "Si", "Rh", "Si", "Rh", "Rh", "Zr", "Zr", "Zr", "Zr", "Zr", "Zr", "Rh", "Rh", "Zr", "Zr", "Zr", "Zr", "Rh", "Rh", "Zr", "Zr", "Zr", "Zr", "Rh", "Rh", "Zr", "Zr", "Zr", "Zr", "Rh", "Rh", "Zr", "Zr"], "cartesian_positions_angstrom": [[0.794, 2.216, -12.959], [-0.711, 7.849, -12.597], [3.43, 3.141, -12.484], [-2.661, 6.03, -12.398], [-2.533, 2.984, -12.028], [-4.218, 8.321, -11.865], [0.181, 3.896, -11.77], [-7.007, 7.859, -10.58], [-0.4, 5.236, -10.191], [-1.734, 7.703, -10.107], [-0.703, 2.281, -10.127], [1.944, 2.878, -10.184], [-2.819, 3.33, -9.808], [-3.504, 5.497, -10.013], [-5.184, 8.647, -9.722], [-3.796, 9.002, -9.656], [-3.022, 3.48, -7.934], [-0.014, 3.462, -7.96], [3.254, 3.683, -7.929], [-6.026, 8.826, -7.908], [-1.615, 6.289, -7.903], [-3.148, 8.885, -7.853], [1.633, 2.67, -7.401], [-0.024, 5.316, -7.381], [-3.126, 5.289, -7.317], [-7.615, 8.011, -7.271], [-1.633, 7.999, -7.16], [-1.518, 2.689, -7.158], [-4.6, 7.969, -7.131], [-4.743, 6.209, -7.78], [-4.613, 7.99, -5.285], [-3.099, 5.317, -5.376], [-1.568, 7.989, -5.297], [-1.532, 2.672, -5.315], [-0.014, 5.32, -5.407], [0.026, 0.014, -5.352], [1.573, 2.676, -5.407], [1.544, 0.912, -4.725], [-4.622, 6.202, -4.708], [-3.082, 8.9, -4.696], [-3.097, 3.548, -4.743], [-1.552, 6.196, -4.743], [3.091, 3.553, -4.734], [0.024, 3.556, -4.751], [1.538, 0.888, -2.831], [-4.615, 6.217, -2.831], [-3.077, 8.882, -2.831], [-3.077, 3.553, -2.831], [-1.538, 6.217, -2.831], [3.077, 3.553, -2.831], [0.0, 3.553, -2.831], [0.0, 1.776, -2.204], [-6.153, 7.105, -2.204], [-4.615, 9.77, -2.204], [0.0, 7.105, -2.204], [-3.077, 7.105, -2.204], [1.538, 4.441, -2.204], [-1.538, 4.441, -2.204], [0.0, 1.776, -0.317], [-6.153, 7.105, -0.317], [-4.615, 9.77, -0.317], [0.0, 7.105, -0.317], [-3.077, 7.105, -0.317], [1.538, 4.441, -0.317], [-1.538, 4.441, -0.317], [-4.615, 7.993, 0.307], [-3.077, 5.329, 0.307], [-1.538, 7.993, 0.307], [-1.538, 2.664, 0.307], [0.0, 5.329, 0.307], [0.0, 0.0, 0.307], [1.538, 2.664, 0.307], [-4.615, 7.993, 2.2], [-3.077, 5.329, 2.2], [-1.538, 7.993, 2.2], [-1.538, 2.664, 2.2], [0.0, 5.329, 2.2], [0.0, 0.0, 2.2], [1.538, 2.664, 2.2], [0.0, 1.776, 2.831], [-6.153, 7.105, 2.831], [-4.615, 9.77, 2.831], [0.0, 7.105, 2.831], [-3.077, 7.105, 2.831], [1.538, 4.441, 2.831], [-1.538, 4.441, 2.831], [0.005, 1.77, 4.707], [-6.157, 7.103, 4.717], [-4.614, 9.769, 4.713], [-0.002, 7.101, 4.718], [-3.081, 7.103, 4.727], [1.54, 4.445, 4.708], [-1.537, 4.438, 4.711], [1.544, 0.886, 5.348], [-4.626, 6.211, 5.356], [-3.08, 8.885, 5.368], [-3.074, 3.557, 5.351], [-1.538, 6.207, 5.362], [3.076, 3.556, 5.336], [0.006, 3.546, 5.328], [0.022, 3.536, 7.196], [3.078, 3.571, 7.21], [-6.142, 8.884, 7.231], [-4.638, 6.205, 7.241], [-3.067, 3.561, 7.239], [-1.544, 6.185, 7.252], [-3.091, 8.889, 7.262], [0.034, 5.286, 7.835], [-0.006, 0.033, 7.854], [-1.517, 2.685, 7.845], [1.563, 2.672, 7.85], [-4.628, 7.982, 7.872], [-1.564, 7.964, 7.879], [-3.11, 5.33, 7.881], [-0.013, 0.571, 9.66], [0.32, 5.131, 9.671], [-1.863, 7.685, 9.71], [-4.415, 7.757, 9.751], [-1.456, 2.591, 9.75], [1.467, 2.559, 9.761], [-3.24, 5.578, 9.791], [-1.284, 5.902, 11.165], [-3.133, 9.391, 11.155], [-5.339, 6.043, 11.433], [0.077, 3.502, 11.474], [-3.235, 3.712, 11.696], [-5.834, 8.808, 11.756], [3.088, 3.735, 12.018], [-3.032, 6.912, 12.672], [-1.338, 4.362, 13.797], [-3.243, 9.719, 13.848], [1.263, 4.921, 13.972], [-5.114, 7.484, 14.179], [-0.227, 7.444, 14.293], [1.108, 2.156, 14.31], [-2.854, 6.82, 15.915], [3.156, 4.138, 15.768], [-4.428, 9.229, 16.239], [-2.857, 4.026, 16.154], [-6.343, 7.355, 16.61], [-0.129, 4.733, 16.562], [-0.219, 7.616, 18.0], [1.231, 2.336, 17.832], [3.952, 2.992, 18.257], [-2.24, 5.717, 18.358], [-3.622, 8.16, 18.713], [-2.094, 2.838, 18.528], [-6.344, 7.644, 20.065], [-0.13, 4.912, 19.949], [0.035, 2.056, 20.32], [-1.519, 7.51, 20.429], [2.651, 2.754, 20.706], [-3.432, 5.508, 21.006]]}, "structure_relaxed_in_r2scan": {"lattice_angstrom": [[4.615, 2.664, 0.0], [-7.692, 7.993, 0.0], [-2.879, 0.783, 34.846]], "species": ["Zr", "Zr", "Rh", "Rh", "Zr", "Zr", "C", "Zr", "Zr", "Rh", "Rh", "Zr", "C", "Zr", "C", "C", "Si", "Si", "Si", "Si", "Si", "Si", "C", "C", "C", "C", "C", "C", "C", "Si", "Si", "Si", "Si", "Si", "Si", "Si", "Si", "C", "C", "C", "C", "C", "C", "C", "Si", "Si", "Si", "Si", "Si", "Si", "Si", "C", "C", "C", "C", "C", "C", "C", "Si", "Si", "Si", "Si", "Si", "Si", "Si", "C", "C", "C", "C", "C", "C", "C", "Si", "Si", "Si", "Si", "Si", "Si", "Si", "C", "C", "C", "C", "C", "C", "C", "Si", "Si", "Si", "Si", "Si", "Si", "Si", "C", "C", "C", "C", "C", "C", "C", "Si", "Si", "Si", "Si", "Si", "Si", "Si", "C", "C", "C", "C", "C", "C", "C", "Si", "Si", "Si", "Si", "Si", "Si", "Si", "Rh", "Si", "Rh", "Rh", "Zr", "Zr", "Zr", "Zr", "Zr", "Zr", "Rh", "Rh", "Zr", "Zr", "Zr", "Zr", "Rh", "Rh", "Zr", "Zr", "Zr", "Zr", "Rh", "Rh", "Zr", "Zr", "Zr", "Zr", "Rh", "Rh", "Zr", "Zr"], "cartesian_positions_angstrom": [[0.835, 2.215, -13.003], [-0.629, 7.772, -12.631], [3.464, 3.026, -12.509], [-2.639, 6.059, -12.407], [-2.498, 2.937, -12.04], [-4.26, 8.281, -11.813], [0.222, 3.84, -11.762], [-7.051, 7.861, -10.578], [-0.367, 5.275, -10.293], [-1.548, 7.77, -10.103], [-0.692, 2.294, -10.12], [1.951, 2.899, -10.208], [-2.81, 3.309, -9.802], [-3.451, 5.437, -10.048], [-5.254, 8.705, -9.71], [-3.869, 9.09, -9.642], [-3.026, 3.477, -7.934], [-0.014, 3.484, -7.957], [3.248, 3.669, -7.922], [-6.035, 8.837, -7.883], [-1.596, 6.282, -7.922], [-3.158, 8.889, -7.851], [1.626, 2.679, -7.37], [-0.019, 5.315, -7.35], [-3.13, 5.294, -7.324], [-7.62, 8.01, -7.25], [-1.637, 8.0, -7.166], [-1.521, 2.689, -7.157], [-4.605, 7.952, -7.144], [-4.756, 6.196, -7.838], [-4.614, 7.982, -5.301], [-3.095, 5.317, -5.387], [-1.569, 7.991, -5.306], [-1.531, 2.675, -5.318], [-0.011, 5.321, -5.4], [0.026, 0.012, -5.346], [1.572, 2.678, -5.396], [1.547, 0.907, -4.718], [-4.62, 6.201, -4.707], [-3.084, 8.895, -4.692], [-3.092, 3.551, -4.732], [-1.55, 6.199, -4.737], [3.092, 3.556, -4.724], [0.023, 3.556, -4.737], [1.538, 0.888, -2.831], [-4.615, 6.217, -2.831], [-3.077, 8.882, -2.831], [-3.077, 3.553, -2.831], [-1.538, 6.217, -2.831], [3.077, 3.553, -2.831], [0.0, 3.553, -2.831], [0.0, 1.776, -2.204], [-6.153, 7.105, -2.204], [-4.615, 9.77, -2.204], [0.0, 7.105, -2.204], [-3.077, 7.105, -2.204], [1.538, 4.441, -2.204], [-1.538, 4.441, -2.204], [0.0, 1.776, -0.317], [-6.153, 7.105, -0.317], [-4.615, 9.77, -0.317], [0.0, 7.105, -0.317], [-3.077, 7.105, -0.317], [1.538, 4.441, -0.317], [-1.538, 4.441, -0.317], [-4.615, 7.993, 0.307], [-3.077, 5.329, 0.307], [-1.538, 7.993, 0.307], [-1.538, 2.664, 0.307], [0.0, 5.329, 0.307], [0.0, 0.0, 0.307], [1.538, 2.664, 0.307], [-4.615, 7.993, 2.2], [-3.077, 5.329, 2.2], [-1.538, 7.993, 2.2], [-1.538, 2.664, 2.2], [0.0, 5.329, 2.2], [0.0, 0.0, 2.2], [1.538, 2.664, 2.2], [0.0, 1.776, 2.831], [-6.153, 7.105, 2.831], [-4.615, 9.77, 2.831], [0.0, 7.105, 2.831], [-3.077, 7.105, 2.831], [1.538, 4.441, 2.831], [-1.538, 4.441, 2.831], [0.002, 1.77, 4.714], [-6.158, 7.102, 4.72], [-4.617, 9.768, 4.718], [-0.002, 7.1, 4.722], [-3.082, 7.101, 4.729], [1.538, 4.443, 4.715], [-1.538, 4.434, 4.715], [1.541, 0.884, 5.347], [-4.627, 6.209, 5.35], [-3.083, 8.885, 5.359], [-3.074, 3.555, 5.351], [-1.54, 6.203, 5.354], [3.071, 3.555, 5.338], [0.005, 3.542, 5.331], [0.02, 3.532, 7.21], [3.072, 3.567, 7.219], [-6.142, 8.879, 7.237], [-4.636, 6.198, 7.238], [-3.068, 3.562, 7.245], [-1.549, 6.185, 7.246], [-3.095, 8.879, 7.256], [0.029, 5.289, 7.831], [-0.01, 0.026, 7.851], [-1.52, 2.68, 7.857], [1.557, 2.662, 7.864], [-4.627, 7.972, 7.866], [-1.566, 7.961, 7.858], [-3.112, 5.329, 7.884], [-0.038, 0.566, 9.659], [0.304, 5.171, 9.67], [-1.863, 7.691, 9.695], [-4.388, 7.767, 9.75], [-1.479, 2.63, 9.772], [1.491, 2.532, 9.772], [-3.216, 5.56, 9.801], [-1.261, 5.945, 11.163], [-3.102, 9.406, 11.174], [-5.312, 6.06, 11.352], [0.076, 3.525, 11.408], [-3.236, 3.72, 11.719], [-5.811, 8.797, 11.753], [3.063, 3.706, 11.994], [-3.043, 6.845, 12.723], [-1.351, 4.346, 13.801], [-3.232, 9.701, 13.842], [1.262, 4.921, 13.991], [-5.107, 7.488, 14.197], [-0.249, 7.452, 14.348], [1.07, 2.15, 14.296], [-2.819, 6.858, 15.963], [3.154, 4.114, 15.765], [-4.454, 9.267, 16.205], [-2.819, 4.082, 16.123], [-6.338, 7.328, 16.631], [-0.071, 4.742, 16.548], [-0.225, 7.651, 17.989], [1.249, 2.329, 17.799], [3.957, 3.006, 18.241], [-2.219, 5.694, 18.375], [-3.609, 8.207, 18.695], [-2.07, 2.883, 18.491], [-6.348, 7.682, 20.046], [-0.085, 4.943, 19.931], [0.055, 2.082, 20.286], [-1.468, 7.555, 20.397], [2.652, 2.861, 20.652], [-3.38, 5.578, 21.004]]}}], "notes_on_the_results": {"notes": ["in 2 of its 4 cells the two crystals have mixed, so the interface isn't abrupt: the barrier there is that of the mixed layer found, and not of the contact's own crystal and face, and the interface energy includes the heat of that reaction, as far as this thin cell and short search let it go", "the search could add or remove atoms at the chemical potentials given, as if from a reservoir, and the interface energy includes what that gained; had the two crystals been their only source, with pure elements left over, the same cells would give 1.39 J/m², or less if those elements reacted in turn"]}, "run_times": ["structure search with the learned potential PET-MAD, 4 runs (69 to 153 atoms): 423 to 799 s each on 16 vCPUs (AMD EPYC).", "r²SCAN relaxation in our DFT code, 4 runs (69 to 153 atoms): 65 to 219 s each on 16 vCPUs (AMD EPYC, Intel Xeon).", "r²SCAN single point in our DFT code (136 atoms): 399 s on 16 vCPUs (Intel Xeon).", "r²SCAN single point in our DFT code, 3 runs (69 to 153 atoms): 45 to 156 s each on 16 vCPUs (AMD EPYC)."]}